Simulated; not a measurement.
{"formula": "C9H14Br5Cu2N", "space_group": "P-1", "property": "magnetic ground state among collinear orders", "method": {"name": "r²SCAN+rVV10", "program": "dft", "known_error": "On insulators without a U in our tests, it told rightly whether a magnet has a net moment or is an antiferromagnet in 124 of 135, missed measured ordered moments by 0.4 μB on average, and gave an order to 9 of 22 that really have none. Its competing phases and elements may have used any of our builds. Put on one zero, their energies agreed within 0.13 meV per atom in nine of ten, but about one magnetic run in fifty ended in another state."}, "notes": ["The moments are spins alone, and a site's is that within a sphere whose radius is about 0.4 of its atom's shortest bond.", "A label such as Cu1 counts that element's sites, in the structure's order.", "r²SCAN binds monovalent Cu in halides too weakly against divalent Cu and the metal, by 0.3 to 0.5 eV for each Cu atom in our tests against measurement. So it makes the real CuCl, CuBr and CuI unstable, and halides with less Cu too stable.", "Without a U, the gap in r²SCAN+rVV10 of a compound with moments on an open d shell can be several times too narrow."], "caution": "Some of these results are doubtful; see the notes after them.", "structure": {"cell": {"a": 6.332, "b": 11.656, "c": 12.135, "alpha": 108.37, "beta": 100.43, "gamma": 102.5}, "sites": [["N", "2i", 0.0232, 0.3676, 0.2142], ["H", "2i", 0.1005, 0.477, 0.1085], ["H", "2i", 0.1173, 0.4962, 0.8215], ["H", "2i", 0.1179, 0.1961, 0.3052], ["H", "2i", 0.144, 0.3091, 0.0001], ["H", "2i", 0.1413, 0.5425, 0.3612], ["H", "2i", 0.133, 0.7203, 0.6793], ["H", "2i", 0.1735, 0.637, 0.9495], ["H", "2i", 0.2456, 0.4194, 0.3867], ["H", "2i", 0.2371, 0.5986, 0.7063], ["H", "2i", 0.2576, 0.0196, 0.2132], ["H", "2i", 0.2882, 0.1351, 0.912], ["H", "2i", 0.3077, 0.7499, 0.8248], ["H", "2i", 0.3498, 0.4941, 0.2909], ["H", "2i", 0.3367, -0.0162, 0.0149], ["Cu", "2i", 0.1464, 0.8892, 0.4423], ["Cu", "2i", 0.459, 0.2574, 0.6658], ["C", "2i", 0.0467, 0.5678, 0.8692], ["C", "2i", 0.1129, 0.2616, 0.1566], ["C", "2i", 0.1506, 0.1824, 0.218], ["C", "2i", 0.1655, 0.2465, 0.0477], ["C", "2i", 0.1791, 0.6797, 0.746], ["C", "2i", 0.2047, 0.4636, 0.3222], ["C", "2i", 0.2328, 0.083, 0.1666], ["C", "2i", 0.2497, 0.147, 0.9977], ["C", "2i", 0.2798, 0.0643, 0.0559], ["Br", "2i", 0.138, 0.0259, 0.6416], ["Br", "2i", 0.1677, 0.3256, 0.5684], ["Br", "2i", 0.2087, 0.7922, 0.2484], ["Br", "2i", 0.4622, 0.3842, 0.8625], ["Br", "2i", 0.4665, 0.8361, 0.5296]], "relaxed_in": "r²SCAN+rVV10", "starting_structure": "a measured one from the Crystallography Open Database"}, "values": {"magnetic_order": "antiferromagnetic", "kind_of_order_is_decided_in_this_method": true, "net_moment_μB_per_formula_unit": 0.0, "site_moments_μB": {"Cu1": [0.48, -0.48], "Cu2": [0.46, -0.46], "Br2": [0.08, -0.08], "Br3": [0.16, -0.16], "Br4": [0.1, -0.1], "Br5": [0.15, -0.15]}, "list_of_orders": [{"order": "the ground state's order (spins opposed in all of the Cu1–Cu1 pairs at 3.56 Å, none of the Cu1–Cu2 pairs at 3.57 Å, none at 3.62 Å and all of the Cu2–Cu2 pairs at 7.82 Å)", "energy_meV_per_magnetic_atom": -21}, {"order": "spins opposed in all of the Cu1–Cu1 pairs at 3.56 Å, none of the Cu1–Cu2 pairs at 3.57 Å, none at 3.62 Å and none of the Cu2–Cu2 pairs at 7.82 Å", "energy_meV_per_magnetic_atom": -21}, {"order": "spins opposed in all of the Cu1–Cu1 pairs at 3.56 Å, none of the Cu1–Cu2 pairs at 3.57 Å, all at 3.62 Å and none of the Cu2–Cu2 pairs at 7.82 Å", "energy_meV_per_magnetic_atom": -21}, {"order": "parallel spins", "energy_meV_per_magnetic_atom": 0}]}, "ground_state": {"method": "r²SCAN+rVV10", "program": "dft", "energy_above_hull_meV_per_atom": 123}, "notes_on_the_results": {"notes": ["By their coarse meshes of k-points, the list's energies can be several meV off.", "Its volume ends 5% smaller than in the measured structure from which it began. The calculation leaves out thermal and zero-point expansion.", "Spins are parallel out to 3.54 Å, and opposed in all of the Cu1–Cu1 pairs at 3.58 Å and in none of the Cu1–Cu2 pairs at 3.64 Å. The spins form alternating (0 1 −1) layers, 1.4 to 8.2 Å apart.", "This is the lowest state found from 34 collinear starts. The list's distances and energies, per Cu, are from rougher runs with fewer k-points, on the structure relaxed from parallel spins. With the two compared states relaxed and with the full k-points, this state lies 23 meV per Cu below parallel spins. The list leaves out further states, from −21 up."]}}